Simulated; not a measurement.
{"formula": "La2IrGa8", "space_group": "P4/mmm", "property": "relaxed structure and formation energy", "method": {"name": "r²SCAN", "program": "dft", "known_error": "On alloys and other crystals with few anions or none in our tests, it missed measured formation enthalpies by 0.05 eV per atom and volumes by 1.5% on average. Its competing phases and elements may have used any of our builds. Put on one zero, their energies agreed within 0.13 meV per atom in nine of ten, but about one magnetic run in fifty ended in another state."}, "notes": ["The values with spin–orbit coupling rest on a further run, with no atom moved. All the others leave it out.", "The hull is built from a list of measured and predicted phases of these elements, in the same method. Most of those were relaxed by a learned potential and then loosely by DFT, which in a few left the potential's cell as it was.", "In our tests the cohesive energies of 22 transition metals missed by 0.4 eV per atom on average, and a compound carries its elements' errors in proportion.", "The states at the Fermi level are averaged over about 0.1 eV.", "A label such as Ga1 counts that element's sites, in the structure's order.", "The formation energy is relative to double hcp La, fcc Ir and α-Ga.", "Our list of phases has no other structure of this formula, so none was compared."], "structure": {"cell": {"a": 4.414, "c": 11.527}, "sites": [["La", "2g", 0, 0, 0.3033], ["Ir", "1a", 0, 0, 0], ["Ga", "2e", 0, 0.5, 0.5], ["Ga", "2h", 0.5, 0.5, 0.2931], ["Ga", "4i", 0, 0.5, 0.1146]], "relaxed_in": "r²SCAN", "before_relaxation": {"source": "a calculated one from the Alexandria database", "space_group": "P4/mmm", "cell": {"a": 4.445, "c": 11.575}, "sites": [["La", "2g", 0, 0, 0.3031], ["Ir", "1a", 0, 0, 0], ["Ga", "2e", 0, 0.5, 0.5], ["Ga", "2h", 0.5, 0.5, 0.3], ["Ga", "4i", 0, 0.5, 0.1153]]}}, "values": {"formation_energy_eV_per_atom": -0.543, "energy_above_hull_meV_per_atom": 120, "cohesive_energy_eV_per_atom": 3.97, "band_gap_eV": 0.0, "states_at_fermi_level_per_eV_per_atom": 0.34, "unenhanced_sommerfeld_coefficient_mJ_per_K2_per_mol_of_atoms": 0.81, "density_g_per_cm3": 7.6, "volume_Å3_per_atom": 20.41, "magnetic_order": "none", "formation_energy_with_spin_orbit_eV_per_atom": -0.542, "band_gap_with_spin_orbit_eV": 0.0, "states_at_fermi_level_with_spin_orbit_per_eV_per_atom": 0.34, "dimensions_of_bonding": 3, "is_polar": false, "nearest_neighbours_Å": {"Ir–Ga": 2.57, "Ga–Ga": 2.64, "La–Ga": 3.1}, "neighbours": {"La": "12 Ga (4 at 3.10, 4 at 3.12 and 4 at 3.16 Å) and 1 Ir at 3.50 Å", "Ir": "8 Ga at 2.57 Å and 2 La at 3.50 Å", "Ga1": "8 Ga (4 at 3.12 and 4 at 3.25 Å) and 4 La at 3.16 Å [cuboctahedron]", "Ga2": "8 Ga (4 at 3.02 and 4 at 3.25 Å) and 4 La at 3.12 Å [cuboctahedron]", "Ga3": "2 Ir at 2.57 Å, 7 Ga (1 at 2.64, 2 at 3.02 and 4 at 3.12 Å) and 2 La at 3.10 Å"}, "lowest_mixture_of_other_formulas": [{"formula": "La2IrGa10", "space_group": "I4/mmm", "share_of_atoms": 0.496, "formation_energy_eV_per_atom": -0.597, "structure_is_by_analogy": true}, {"formula": "La3Ga8", "space_group": "Immm", "share_of_atoms": 0.258, "formation_energy_eV_per_atom": -0.727, "structure_is_from": "Alexandria"}, {"formula": "La2Ir3Ga9", "space_group": "Cmcm", "share_of_atoms": 0.246, "formation_energy_eV_per_atom": -0.731, "structure_is_by_analogy": true}], "energy_above_that_mixture_meV_per_atom": 120}, "notes_on_the_results": {"notes": ["DFT reaches this structure both by itself and after a learned potential has taken the relaxation's first steps. No distortion of lower symmetry was looked for, except any that an order of spins or orbitals brings, so the crystal may be unstable against one.", "The relaxed crystal is itself among the listed phases, one built by analogy with a form of La₂IrIn₈.", "No lower state came from starting with parallel or opposed spins."]}, "run_times": {"relaxation_and_ground_state": ["The learned potential PET-MAD, first guess at the structure, which DFT may not use (11 atoms): 13 s on 4 vCPUs (AMD EPYC).", "r²SCAN single point, 9 runs (11 atoms): from 9 s (144 k-points, light settings) to 34 s (144 k-points, spin-polarised, light settings) on 4 vCPUs (AMD EPYC), summing to 2.6 min.", "r²SCAN single point, 2 runs (22 atoms, 72 k-points, spin-polarised, light settings): 17 to 20 s each on 16 vCPUs (AMD EPYC).", "r²SCAN relaxation (11 atoms, 196 k-points, 6 steps): 17 s on 16 vCPUs (AMD EPYC).", "r²SCAN relaxation (11 atoms, 72 k-points, 4 steps): 14 s on 4 vCPUs (AMD EPYC).", "r²SCAN single point with band energies (11 atoms, 196 k-points, bands at 121 k-points): 13 s on 16 vCPUs (AMD EPYC).", "r²SCAN single point with density of states (11 atoms, 147 k-points, 1,176-point k-mesh for the density of states): 10 s on 16 vCPUs (AMD EPYC).", "r²SCAN+SOC single point with density of states (11 atoms, 147 k-points, 1,176-point k-mesh for the density of states): 33 s on 16 vCPUs (AMD EPYC).", "Together these used 42 vCPU-minutes."]}}